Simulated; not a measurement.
{"formula": "Ba2OBr2", "space_group": "Ibam", "property": "band gap under pressure", "method": {"name": "r²SCAN+rVV10, from cells of slightly less and more volume with the shape and atoms relaxed, at 0 K", "program": "dft", "known_error": "In our tests of r²SCAN on nine mostly stiff crystals without moments, the gap's dE/d ln V was on average 1.0 eV from the measured one and its dE/dP 7 meV per GPa, though a soft crystal's error per GPa can be many times that."}, "notes": ["The remaining notes are on the crystal's structure and ground state.", "The gap in r²SCAN+rVV10 is typically 20 to 30% too narrow, by our tests."], "values": {"gap_slope_with_pressure_meV_per_GPa": -114, "gap_slope_with_log_volume_eV": 3.58, "least_direct_gap_slope_with_log_volume_eV": 3.22, "hydrostatic_bulk_modulus_GPa": 31.4}, "structure": {"cell": {"a": 7.181, "b": 13.111, "c": 6.575}, "sites": [["Ba", "8j", 0.187, 0.099, 0], ["O", "4a", 0, 0, 0.25], ["Br", "8j", 0.1551, 0.3527, 0]], "relaxed_in": "r²SCAN+rVV10", "starting_structure": "a calculated one from the Materials Project"}, "ground_state": {"method": "r²SCAN+rVV10", "program": "dft", "energy_above_hull_meV_per_atom": 0, "band_gap_eV": 3.45, "magnetic_order": "none"}, "notes_on_the_results": {"notes": ["With 2% less and more volume (steps of 0.02 in ln V), and the shape and atoms relaxed, the pressure changes by +0.66 and −0.60 GPa, which is a bulk modulus of 31.4 GPa. Each 1% of volume changes a by 0.58%, b by 0.15% and c by 0.27%.", "The r²SCAN+rVV10 gap changes by −71 meV when squeezed and by +72 meV when stretched, so dE/d ln V is 3.58 eV and dE/dP is −114.0 meV per GPa.", "The least direct gap changes by −64 meV when squeezed and by +65 meV when stretched, so its dE/d ln V is 3.22 eV and its dE/dP is −102.8 meV per GPa."]}, "run_times": {"this_property": ["r²SCAN+rVV10 relaxation in a fixed cell, 6 runs (10 atoms, 128 k-points): from 8 s (1 step) to 14 s (4 steps) on 16 vCPUs (AMD EPYC), summing to 65 s.", "r²SCAN+rVV10 single point with band energies, 3 runs (10 atoms, 32 k-points, bands at 38 k-points): 17 to 20 s each on 4 vCPUs (AMD EPYC), summing to 55 s.", "Together these used 21 vCPU-minutes."]}}